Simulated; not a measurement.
{"formula": "AgReBr6", "space_group": "R-3", "property": "plasma frequency and Fermi velocity", "method": {"name": "r²SCAN+rVV10", "program": "The DFT code and BoltzTraP2 26.3.1", "known_error": "In our tests on 28 metals, its plasma frequencies missed the measured ones by 13% in the median and were mostly too high, most of all in the magnets Fe and FeSn, at 1.7 and 2.6 times the measured."}, "notes": ["BoltzTraP2 interpolated the bands from 464 irreducible k-points. The sums over the Fermi surface are at 300 K, without spin–orbit coupling. The plasma frequency is Drude's, unscreened. All electrons are taken to have one mean free path λ, which isn't calculated. Correlations that make electrons heavier are left out.", "These are the figures of the magnetic order that is given, and can change much with that order.", "The remaining notes are on the crystal's structure and ground state.", "Without a U, r²SCAN+rVV10 can turn an insulating oxide or halide with moments into a metal.", "The magnetic orders were compared without spin–orbit coupling, which is strong on Re, and can change which is lowest.", "r²SCAN+rVV10 can give a metal moments that are too large, or that the real one lacks, and can choose the wrong order."], "caution": "The crystal's structure or ground state is in some doubt; see the notes after the results.", "values": {"plasma_frequency_eV": 1.18, "rms_fermi_velocity_1e5_m_per_s": 1.91, "resistivity_times_mean_free_path_1e-16_ohm_m2": 70.6, "lowest_plasma_frequency_eV": 1.13, "highest_plasma_frequency_eV": 1.28, "resistivity_times_mean_free_path_along_best_axis_1e-16_ohm_m2": 60.8, "resistivity_times_mean_free_path_along_worst_axis_1e-16_ohm_m2": 76.7, "spin_polarisation_of_current_percent": 100}, "structure": {"cell": {"a": 6.446, "c": 17.81}, "sites": [["Ag", "3a", 0, 0, 0], ["Re", "3b", 0, 0, 0.5], ["Br", "18f", 0.005, 0.3633, 0.0873]], "relaxed_in": "r²SCAN+rVV10", "starting_structure": "a calculated one from the Open Quantum Materials Database"}, "ground_state": {"method": "r²SCAN+rVV10", "program": "dft", "energy_above_hull_meV_per_atom": 8, "magnetic_order": "ferromagnetic"}, "notes_on_the_results": {"notes": ["The plasma frequency is 1.13 eV in the ab plane and 1.28 along c, with a root mean square of 1.18.", "The resistivity times λ is 76.7 × 10⁻¹⁶ Ω m² in the ab plane and 60.8 along c, with a harmonic mean of 70.6.", "The mean plasma frequency is 1.18 eV for the majority spin and 0.00 eV for the minority spin, which add in squares. In these sums the two spins have 0.39 and 0.00 states per eV and atom. With one relaxation time, the current's spin polarisation is 100%, in favour of the majority spin.", "The remaining notes are on the crystal's structure and ground state.", "The Re ions lie on a symmetry axis and, by a rough count from the net moment, may have their d level partly filled. Uniform strains that split it led to no clearly lower state, but no run started from a Jahn–Teller distortion that alternates from ion to ion. So r²SCAN+rVV10 could have missed a gap that needs such a distortion, or an order of the orbitals or charges."]}, "run_times": {"this_property": ["r²SCAN+rVV10 single point with band energies, 5 runs (8 atoms, 8×8×8 k-mesh, spin-polarised): from 13 s (bands at 60 k-points) to 31 s (bands at 464 k-points) on 16 vCPUs (Intel Xeon), summing to 1.9 min.", "BoltzTraP2, band interpolation and Boltzmann transport, 3 runs (8 atoms): from 3 s (6 bands, 60 irreducible k-points) to 3 s (7 bands, 464 irreducible k-points) on 4 vCPUs (AMD EPYC), summing to 9 s.", "Together these used 32 vCPU-minutes."]}}